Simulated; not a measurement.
{"formula": "CdSiP2", "space_group": "I-42d", "property": "electric field gradients and quadrupole couplings", "method": {"name": "r²SCAN", "program": "dft", "known_error": "In our tests on 74 crystals, 83 quadrupole couplings of various elements lay typically 10% from the measured ones, and within 25% four times in five, though small ones can be far off."}, "notes": ["The gradients are for atoms at rest. Vzz is the tensor's principal value of largest size.", "The remaining notes are on the crystal's structure and ground state.", "The gap in r²SCAN is typically 20 to 30% too narrow, by our tests."], "caution": "Some of these results are doubtful; see the notes after them.", "values": {"sites": {"Cd": {"Vzz_1e21_V_per_m2": 6.53, "asymmetry": 0.0, "Vzz_axis": "along c"}, "Si": {"Vzz_1e21_V_per_m2": -0.021, "asymmetry": 0.0}, "P": {"Vzz_1e21_V_per_m2": -5.06, "asymmetry": 0.85}}}, "structure": {"cell": {"a": 5.696, "c": 10.476}, "sites": [["Cd", "4a", 0, 0, 0], ["Si", "4b", 0, 0, 0.5], ["P", "8d", 0.2963, 0.25, 0.125]], "relaxed_in": "r²SCAN", "starting_structure": "a calculated one from the Open Quantum Materials Database"}, "ground_state": {"method": "r²SCAN", "program": "dft", "energy_above_hull_meV_per_atom": 0, "magnetic_order": "none"}, "notes_on_the_results": {"notes": ["Where the asymmetry is near 1, Vzz's sign and axis say little."]}, "run_times": {"this_property": ["r²SCAN single point with electric field gradients (8 atoms, 245 k-points): 7 s on 4 vCPUs (AMD EPYC)."]}}